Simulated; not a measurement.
{"formula": "YbHgPb", "space_group": "P6_3/mmc", "property": "phonon-limited electrical resistivity", "method": {"name": "An attempt at harmonic phonons and their coupling to the electrons by linear response in r²SCAN, without spin–orbit coupling", "program": "dft", "known_error": "In our tests, several metals that have been made had an imaginary phonon in PBEsol, and of the 48 that didn't, three had one in r²SCAN."}, "notes": ["The remaining notes are on the crystal's structure and ground state.", "A real form can lie above another if it is made at high pressure or temperature. DFT can also misrank two forms, as r²SCAN puts rutile above anatase, and hcp Co above bcc.", "r²SCAN binds trivalent Yb too weakly, by about 0.6 eV for each Yb atom beyond its usual error, and divalent YbCl₂ by 0.4, in our tests against measurement. It also puts Yb's filled 4f levels too high, which narrows the gap of a compound of divalent Yb or closes it."], "caution": "The crystal's structure or ground state is in some doubt; see the notes after the results.", "values": {"resistivity_300K_microohm_cm": null}, "structure": {"cell": {"a": 5.083, "c": 7.201}, "sites": [["Yb", "2a", 0, 0, 0], ["Hg", "2c", "1/3", "2/3", 0.25], ["Pb", "2d", "1/3", "2/3", 0.75]], "relaxed_in": "r²SCAN", "starting_structure": "a calculated one from the Materials Project"}, "ground_state": {"method": "r²SCAN", "program": "dft", "energy_above_hull_meV_per_atom": 111, "magnetic_order": "none"}, "notes_on_the_results": {"notes": ["No value is given. In r²SCAN it has an imaginary harmonic phonon, of 7.8i meV at Γ. The crystal may distort, or be held by its atoms' own motion, or the functional may be wrong. In that phonon, Hg has 57% of the atoms' mean square displacement and Pb 42%. That displacement is 100% along c. Of the mean square motion between Hg and its nearest neighbours (Pb), nearly all is across the bonds. r²SCAN treats the f electrons of Yb as ordinary band electrons, which is wrong where they are nearly localised. Spin–orbit coupling is left out, which may matter with Yb, Hg and Pb.", "The remaining notes are on the crystal's structure and ground state.", "Another structure of this formula, one built by analogy with a form of EuHgPb, in space group P6_3mc, lies 77 meV per atom below the crystal.", "Spin–orbit coupling takes the ground state's density of states at the Fermi level from 0.74 to 1.58 per eV per atom. So large a change may come from a sharp peak, and is then unreliable."]}, "run_times": {"this_property": ["r²SCAN single point, 2 runs (6 atoms): 14 s (100 k-points) and 27 s (700 k-points) on 4 vCPUs (Intel Xeon).", "r²SCAN relaxation (6 atoms, 320 k-points, 6 steps): 24 s on 4 vCPUs (Intel Xeon).", "r²SCAN relaxation (6 atoms, 700 k-points, 5 steps): 13 s on 16 vCPUs (Intel Xeon).", "r²SCAN DFPT electron–phonon coupling with its ground state, Boltzmann resistivity and Eliashberg equations, stopped early after an imaginary phonon (6 atoms, 144 k-points, 18-point q-mesh): 3.4 min on 60 vCPUs (Intel Xeon).", "Together these used 3.6 vCPU-hours."]}}